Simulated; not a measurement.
{"layers_of": "PF3", "formula": "PF3", "series": "Only the coverage changes.", "face": "CoAl(110)", "about": "Part of a network of reactions for the thermal atomic layer deposition of CoAl on itself. The slab was cut from the crystal at rev-vdW-DF2's lattice (a = 2.839 Å), and is 6.2 Å thick, with its lowest 50% of atoms held and Al and Co outermost. It's the face that NiAl and RhAl have lowest in rev-vdW-DF2, and its surface energy is 5% above that of CoAl's own lowest, (210), at the middle of the film's range of chemical potentials. In rev-vdW-DF2's tests of this slab with Cl, CO and an adatom, a finer k-mesh than the energies' moved an energy of adsorption by up to 0.02 eV (0.8%), a wider cell (where the site was the same) by 0.006 eV (0.3%), and more held layers by 0.04 eV (1.9%), where the percentages are of those energies' mean size. The clean slab has no moment in rev-vdW-DF2, but r²SCAN+rVV10 has a magnetic state that is 41 meV an atom lower, which isn't used.", "method": "Plane-wave PAW DFT in our DFT code. rev-vdW-DF2 made the structures and vibrations, from starts that learned potentials proposed, and r²SCAN+rVV10, optB88-vdW and RPBE are single points on those structures. optB88-vdW is close kin to rev-vdW-DF2, so their agreement shows little. RPBE has no dispersion, so it binds large fragments too weakly, to the slab and to each other. A star marks what is adsorbed. Energies are electronic, with no zero-point energy unless they say so. PET-MAD ran with D3 dispersion. The slab is Al32Co32, with its lowest 32 atoms held, in a cell of 0.91 nm² by 22.5 Å, with a dipole correction. Its k-mesh is 2×2 shifted for structures and 3×3 shifted for energies, which are extrapolated from a Gaussian smearing of 0.2 eV. Each energy had a search for lower electronic states. rev-vdW-DF2's also tested for a magnet, and the other methods have spin only where it found one. Each layer is the lowest that was found with every copy whole and touching the slab, and with no atom of the slab over about 1.8 Å from its site. It has to repeat with the cell, so an order that doesn't fit is missed. Copies may not come within bonding distance, of about 1.25 single bonds, except by metal, Si or B atoms, or as bare P. Nothing here tests a layer against breaking up, or against a compound of the film.", "known_errors": ["Against 9 binding energies of H, O and small molecules on Ru, Rh and Ir, derived from measurements, the mean absolute error was 0.33 eV (29% of the mean size) in rev-vdW-DF2, 0.49 (43%) in r²SCAN+rVV10, 0.33 (29%) in optB88-vdW and 0.29 (25%) in RPBE. In rev-vdW-DF2, all of them were too strong. RPBE's error is mostly that of NH₃ and two alkanes, which it binds too weakly or not at all. In rev-vdW-DF2, 7 differences between them of over 0.2 eV (0.61 on average) were 25% off, and 100% had the right sign. So rev-vdW-DF2 missed our pass mark (0.2 eV and 25%, with differences under 50% off and 85% right in sign). Trends between faces are barely tested. No measured case had a halogen, a precursor or a large ligand, or was on Mo or a compound.", "Against the 7 densest layers seen in vacuum on Ru and Rh, the mean absolute error was 0.10 of a layer (17% of the mean size) in rev-vdW-DF2, 0.14 (23%) in r²SCAN+rVV10, 0.10 (17%) in optB88-vdW and 0.08 (14%) in RPBE. Ours end where one more molecule binds by under 30 kT, partly at assumed temperatures, and Cl's and Br's were 56% and 31% too dense in rev-vdW-DF2, though slow sticking may limit the measured ones. Against 2 measured falls of binding with coverage on Ru, the mean absolute error was 0.18 eV (41% of the mean size) in rev-vdW-DF2, 0.15 (34%) in r²SCAN+rVV10, 0.18 (40%) in optB88-vdW and 0.07 (16%) in RPBE. So rev-vdW-DF2 met our pass mark (20% in the layers, and 0.2 eV and 50% in the falls). No measured case was of a large ligand, or on Mo or a compound.", "For 42 random fragments and faces, a search twice as long from another seed differed by 0.010 eV a copy on average over 216 counts (4% of their mean change with coverage), and 0.24 at worst, where no atom of the slab had moved by over 0.8 Å. Where one had, it was 0.037 eV a copy on average over 69 counts (11% of their mean change with coverage), and 0.23 at worst.", "In 54 random cases with no spin in the narrower cells, VASP's r²SCAN+rVV10 gave the changes in a copy's mean energy with coverage within 0.011 eV of this program's on average (2.4% of their mean size), and 0.05 eV at worst."], "search": "At each count the learned potential PET-MAD began 48 to 96 relaxations, of ordered and random arrangements and of changes to the lowest. Another learned potential also ranked the lowest, with short anneals. DFT relaxed up to 4 of each count, and a lower one may exist.", "reaction": "PF3(g) → PF3*", "how_to_read": "A further copy's energy is the mean for those added since the row before. Structures have z from the clean slab's highest atom. Only the last listed copy vibrates, with everything else still, and it needn't be a typical one.", "clean_face_in_rev-vdW-DF2": {"sides_Å": [[9.83, 0.0], [-3.28, 9.27]], "repeats_of_its_smallest_cell": 8, "work_function_eV": 5.0, "highest_atoms_Å": "Al 4.92 6.95 -2.12; Al 0.00 6.95 -2.12; Al 3.28 4.64 -2.12; Al 6.56 2.32 -2.12; Al -1.64 4.64 -2.12; Al 1.64 2.32 -2.12; Al 1.64 9.27 -2.12; Al -3.28 9.27 -2.12; Co 5.74 4.64 -2.14; Co 0.82 4.64 -2.14; Co 4.10 2.32 -2.14; Co 4.10 9.27 -2.14; Co -0.82 2.32 -2.14; Co -0.82 9.27 -2.14; Co 2.46 6.95 -2.14; Co -2.46 6.95 -2.14; Al 6.56 5.80 0.00; Al 1.64 5.79 0.00; Al 4.92 3.48 0.00; Al 8.19 1.16 0.00; Al 0.00 3.48 0.00; Al 3.28 1.16 0.00; Al 3.28 8.11 0.00; Al -1.64 8.11 0.00; Co 4.10 5.80 -0.20; Co -0.82 5.80 -0.20; Co 2.46 3.48 -0.20; Co 5.74 1.16 -0.20; Co 7.37 3.48 -0.20; Co 0.82 1.16 -0.20; Co 0.82 8.11 -0.20; Co 5.73 8.11 -0.20"}, "layers": [{"copies": 1, "per_nm²": 1.1, "each_further_copy_eV": {"rev-vdW-DF2": -1.94, "r²SCAN+rVV10": -2.37, "optB88-vdW": -1.9, "RPBE": -1.34, "range": "1.03 eV, 55% of their mean size (0.47 eV without RPBE)", "signs": "agree"}, "in_rev-vdW-DF2": {"copies_by_their_bonds": {"P to 1 Co": 1}, "bonds_to_the_slab_Å": {"P–Co": "2.04"}, "mean_bader_charge_e": -0.2, "work_function_eV": 5.25, "largest_move_of_a_slab_atom_Å": 0.17, "structure_Å": "F 4.70 4.55 2.82; P 4.08 5.78 2.01; F 2.71 5.84 2.82; F 4.81 6.92 2.85"}}, {"copies": 2, "per_nm²": 2.2, "each_further_copy_eV": {"rev-vdW-DF2": -1.98, "r²SCAN+rVV10": -2.42, "optB88-vdW": -1.95, "RPBE": -1.36, "range": "1.06 eV, 55% of their mean size (0.47 eV without RPBE)", "signs": "agree"}, "mean_of_all_copies_eV": {"rev-vdW-DF2": -1.96, "r²SCAN+rVV10": -2.4, "optB88-vdW": -1.92, "RPBE": -1.35}, "in_rev-vdW-DF2": {"copies_by_their_bonds": {"P to 1 Co": 2}, "bonds_to_the_slab_Å": {"P–Co": "2.05"}, "to_the_nearest_other_copy_Å": "3.36", "mean_bader_charge_e": -0.18, "work_function_eV": 5.41, "largest_move_of_a_slab_atom_Å": 0.18, "the_last_copy's_wavenumbers_cm-1": "11 46 55 199 203 210 352 353 494 790 792 800", "structure_Å": "F 5.05 4.82 2.84; P 4.10 5.79 2.02; F 2.77 5.45 2.83; F 4.46 7.11 2.83; F 1.76 0.17 2.84; P 0.83 1.16 2.02; F -0.50 0.84 2.83; F 1.22 2.47 2.83"}}, {"copies": 3, "per_nm²": 3.3, "each_further_copy_eV": {"rev-vdW-DF2": -1.93, "r²SCAN+rVV10": -2.37, "optB88-vdW": -1.93, "RPBE": -1.18, "range": "1.19 eV, 64% of their mean size (0.44 eV without RPBE)", "signs": "agree"}, "mean_of_all_copies_eV": {"rev-vdW-DF2": -1.95, "r²SCAN+rVV10": -2.39, "optB88-vdW": -1.93, "RPBE": -1.29}, "in_rev-vdW-DF2": {"copies_by_their_bonds": {"P to 1 Co": 3}, "bonds_to_the_slab_Å": {"P–Co": "2.05"}, "to_the_nearest_other_copy_Å": "2.99", "mean_bader_charge_e": -0.16, "work_function_eV": 5.49, "largest_move_of_a_slab_atom_Å": 0.18, "the_last_copy's_wavenumbers_cm-1": "46 53 72 199 203 209 351 357 494 787 791 813", "structure_Å": "F -2.17 6.04 2.83; P -0.83 5.76 2.02; F 0.09 6.75 2.86; F -0.43 4.44 2.80; F 4.33 1.05 2.80; P 5.71 1.13 2.02; F 6.43 -0.03 2.83; F 6.31 2.34 2.86; F 1.34 -0.15 2.81; P 0.79 1.12 2.02; F -0.59 1.23 2.81; F 1.57 2.21 2.87"}}, {"copies": 4, "per_nm²": 4.4, "each_further_copy_eV": {"rev-vdW-DF2": -1.97, "r²SCAN+rVV10": -2.39, "optB88-vdW": -1.97, "RPBE": -1.17, "range": "1.22 eV, 65% of their mean size (0.42 eV without RPBE)", "signs": "agree"}, "mean_of_all_copies_eV": {"rev-vdW-DF2": -1.95, "r²SCAN+rVV10": -2.39, "optB88-vdW": -1.94, "RPBE": -1.26}, "in_rev-vdW-DF2": {"copies_by_their_bonds": {"P to 1 Co": 4}, "bonds_to_the_slab_Å": {"P–Co": "2.05"}, "to_the_nearest_other_copy_Å": "2.94", "mean_bader_charge_e": -0.14, "work_function_eV": 5.53, "largest_move_of_a_slab_atom_Å": 0.18, "the_last_copy's_wavenumbers_cm-1": "45 47 76 199 202 210 351 356 494 790 793 812", "structure_Å": "F -2.23 5.84 2.80; P -0.85 5.75 2.02; F -0.08 6.84 2.88; F -0.29 4.48 2.80; F 4.32 1.21 2.80; P 5.70 1.11 2.02; F 6.26 -0.16 2.80; F 6.47 2.20 2.88; F 1.34 -0.16 2.80; P 0.79 1.11 2.02; F -0.59 1.21 2.80; F 1.56 2.20 2.87; F 2.68 5.84 2.80; P 4.07 5.75 2.02; F 4.62 4.48 2.80; F 4.83 6.83 2.88"}}, {"copies": 5, "per_nm²": 5.5, "each_further_copy_eV": {"rev-vdW-DF2": -0.27, "r²SCAN+rVV10": -1.0, "optB88-vdW": -0.26, "RPBE": 1.28, "range": "2.28 eV, 325% of their mean size (0.74 eV without RPBE)", "signs": "differ, but only by RPBE's"}, "mean_of_all_copies_eV": {"rev-vdW-DF2": -1.62, "r²SCAN+rVV10": -2.11, "optB88-vdW": -1.6, "RPBE": -0.75}, "in_rev-vdW-DF2": {"copies_by_their_bonds": {"P to 1 Al and 1 Co": 4, "P to 1 Co": 1}, "bonds_to_the_slab_Å": {"P–Al": "2.82 to 2.97", "P–Co": "2.04 to 2.07"}, "to_the_nearest_other_copy_Å": "2.51 to 2.54", "mean_bader_charge_e": -0.2, "work_function_eV": 5.52, "moment_of_the_cell_μB": 0.34, "largest_move_of_a_slab_atom_Å": 0.23, "the_last_copy_is_bonded": "P to 1 Al and 1 Co", "structure_Å": "F 6.45 -0.22 2.75; P 5.58 0.87 1.99; F 5.91 2.04 2.98; F 4.21 0.40 2.65; F 1.06 0.69 3.20; P 0.34 1.44 2.02; F -1.17 1.19 2.52; F 0.36 2.90 2.68; F 2.26 4.79 2.93; P 2.97 3.77 1.96; F 2.89 2.54 2.97; F 4.46 4.14 2.39; F -1.40 7.51 2.57; P -0.56 6.30 1.94; F -0.90 5.25 3.06; F 0.81 6.80 2.55; F 4.04 6.71 2.43; P 5.43 7.29 1.89; F 5.78 8.05 3.22; F 6.28 5.97 2.31"}}, {"copies": 6, "per_nm²": 6.6, "each_further_copy_eV": {"rev-vdW-DF2": 1.25, "r²SCAN+rVV10": 0.59, "optB88-vdW": 1.23, "RPBE": 3.14, "range": "2.55 eV, 164% of their mean size (0.66 eV without RPBE)", "signs": "agree"}, "mean_of_all_copies_eV": {"rev-vdW-DF2": -1.14, "r²SCAN+rVV10": -1.66, "optB88-vdW": -1.13, "RPBE": -0.11}, "in_rev-vdW-DF2": {"copies_by_their_bonds": {"P to 1 Co": 2, "F to 1 Al; P to 1 Al and 1 Co": 2, "P to 1 Al and 1 Co": 2}, "bonds_to_the_slab_Å": {"F–Al": "2.16 to 2.21", "P–Al": "2.78 to 2.96", "P–Co": "2.02 to 2.13"}, "to_the_nearest_other_copy_Å": "2.28 to 2.41", "mean_bader_charge_e": -0.2, "work_function_eV": 5.49, "largest_move_of_a_slab_atom_Å": 0.37, "the_last_copy_is_bonded": "P to 1 Al and 1 Co", "the_last_copy's_wavenumbers_cm-1": "103 123 208 215 240 246 366 415 503 748 772 833", "structure_Å": "F 6.27 0.52 3.35; P 5.95 1.61 2.25; F 7.03 2.61 2.78; F 4.77 2.24 3.09; F 2.87 1.65 1.96; P 1.27 1.37 1.86; F 0.90 2.39 2.99; F 1.34 0.14 2.86; F 0.24 5.01 2.90; P -0.94 5.04 1.84; F -2.09 5.17 2.90; F -0.92 3.39 1.77; F 1.65 7.03 2.84; P 0.63 7.94 2.06; F -0.69 7.32 2.75; F 0.67 9.10 3.12; F 5.31 4.51 2.51; P 3.95 5.18 2.02; F 3.77 5.93 3.39; F 2.90 4.06 2.42; F 6.11 7.38 3.01; P 5.46 8.26 1.88; F 3.93 7.98 2.28; F 5.48 9.63 2.70"}}, {"copies": 7, "per_nm²": 7.7, "each_further_copy_eV": {"rev-vdW-DF2": 4.38, "r²SCAN+rVV10": 3.83, "optB88-vdW": 4.4, "RPBE": 6.53, "range": "2.70 eV, 56% of their mean size (0.57 eV without RPBE)", "signs": "agree"}, "mean_of_all_copies_eV": {"rev-vdW-DF2": -0.35, "r²SCAN+rVV10": -0.88, "optB88-vdW": -0.34, "RPBE": 0.84}, "in_rev-vdW-DF2": {"copies_by_their_bonds": {"P to 1 Co": 2, "F to 1 Al; P to 2 Al and 1 Co": 1, "F to 1 Co; P to 1 Al and 1 Co": 1, "P to 1 Al and 1 Co": 1, "F to 1 Al (×2); P to 2 Al and 1 Co": 1, "F to 1 Al; P to 1 Al and 1 Co": 1}, "bonds_to_the_slab_Å": {"F–Al": "2.10 to 2.35", "F–Co": "2.20", "P–Al": "2.71 to 2.92", "P–Co": "2.02 to 2.24"}, "to_the_nearest_other_copy_Å": "2.16 to 2.29", "mean_bader_charge_e": -0.25, "work_function_eV": 5.54, "largest_move_of_a_slab_atom_Å": 0.46, "the_last_copy_is_bonded": "F to 1 Al; P to 1 Al and 1 Co", "the_last_copy's_wavenumbers_cm-1": "154 178 181 219 247 264 360 435 550 686 815 871", "structure_Å": "F 2.32 3.21 3.23; P 2.92 2.87 1.81; F 4.42 2.92 2.31; F 2.85 1.24 2.06; F 1.45 9.86 3.19; P 2.26 9.67 1.85; F 1.75 8.11 1.72; F 3.56 9.31 2.61; F 6.05 6.59 2.50; P 6.13 8.04 1.91; F 5.71 8.66 3.30; F 7.71 8.30 2.25; F 0.31 5.21 3.39; P -0.57 6.14 2.46; F -1.77 6.12 3.47; F 0.01 7.49 3.03; F 6.17 4.48 2.96; P 7.11 3.49 2.22; F 8.27 3.65 3.29; F 6.52 2.26 3.06; F -1.26 1.45 2.12; P 0.29 1.62 1.75; F 0.24 3.26 1.94; F 0.71 1.36 3.25; F 3.67 7.14 2.91; P 3.67 5.89 1.96; F 3.91 4.99 3.23; F 2.04 5.72 2.02"}}], "denser_layers": "The search stopped once further copies bound over 3.5 eV more weakly than a lone one on PET-MAD. Beyond 5 in the cell further copies are unbound against PF3(g) in every method, so those rows are forced packings. A real layer may saturate well before that.", "lower_structures": ["In rev-vdW-DF2, with 7 in the cell, a start in which a copy broke up ended 4.19 eV a cell lower, so that layer is at best metastable."], "whether_the_methods_agree_on_further_copies": {"margin_eV": 0.05, "on_each_member's_sign": {"agree": 6, "disagree": 1}, "on_each_pair's_order": {"agree": 15, "disagree": 1, "too_close_to_tell": 5}}, "notes_on_the_results": {"doubts": ["The layer of 5 has a moment, but r²SCAN+rVV10 would make the whole slab a magnet. So that method ran without spin, and its energy includes rev-vdW-DF2's change with spin, of -0.01 eV."]}, "run_times": ["a search for a fragment's layers with the learned potential PET-MAD (96 atoms): 2,030 s on 16 vCPUs (AMD EPYC).", "anneals by molecular dynamics, and relaxations with a learned potential, and not DFT, 7 runs (68 to 92 atoms): 91 to 138 s each on one shared H100.", "relaxations with a learned potential, and not DFT, 7 runs (68 to 92 atoms): 1 to 2 s each on one shared H100.", "rev-vdW-DF2 relaxation of a slab in our DFT code, 26 runs (64 to 92 atoms): 17 to 316 s each on 16 vCPUs (AMD EPYC, Intel Xeon).", "rev-vdW-DF2 single point on a slab in our DFT code, with a search for lower electronic states, 10 runs (64 to 92 atoms): 11 to 1,226 s each on 16 vCPUs (AMD EPYC, Intel Xeon).", "r²SCAN+rVV10 single point on a slab in our DFT code, with a search for lower electronic states, 8 runs (64 to 92 atoms): 62 to 140 s each on 16 vCPUs (AMD EPYC, Intel Xeon).", "optB88-vdW single point on a slab in our DFT code, with a search for lower electronic states, 8 runs (64 to 92 atoms): 23 to 836 s each on 16 vCPUs (AMD EPYC, Intel Xeon).", "RPBE single point on a slab in our DFT code, with a search for lower electronic states, 8 runs (64 to 92 atoms): 15 to 457 s each on 16 vCPUs (AMD EPYC, Intel Xeon).", "rev-vdW-DF2 force constants of an adsorbate by finite differences in our DFT code, 7 runs (68 to 92 atoms): 236 to 453 s each on 16 vCPUs (AMD EPYC, Intel Xeon)."]}